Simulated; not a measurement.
{"formula": "NiPt5", "space_group": "P4/mmm", "property": "surface energy and work function", "of": {"face": "(1 0 0)", "termination": "half a plane of Pt, with NiPt2 at 1.38 Å beneath it as cut"}, "method": {"name": "r²SCAN on a slab", "program": "dft", "known_error": "In our r²SCAN tests on four faces of Fe and Ni, work functions were 0.25 to 1.0 eV too low, and Fe's mean surface energy matched measurement; other magnets' are untested."}, "notes": ["The slab was started in the crystal's magnetic order, and no other was tried at the face.", "The surface stress is rough: in our test on one face of a metal, it went from 0.8 to 1.9 N/m with the mesh and the thickness.", "The moments are sizes, for each element's outermost atoms, however deep those lie. Each is within a sphere whose radius is about 0.4 of its atom's shortest bond, so a change in that bond at the face changes the value by that alone.", "The cut leaves half of one plane on each side, and a face that ends in a whole plane can have very different values.", "The cut breaks 40.9 Pt–Pt (2.76 to 2.82 Å), 12.6 Ni–Pt (2.60 Å) and 3.1 Ni–Ni (2.76 Å) bonds per nm², for the two new faces together.", "The slab is bare and stoichiometric. A learned potential (PET-OMat) chose its cut and starting positions, from which r²SCAN relaxed it, with its middle held. A reconstruction may have been missed, and no other thickness was tried.", "The values leave out spin–orbit coupling.", "The remaining notes are on the crystal's structure and ground state.", "r²SCAN can give a metal moments that are too large, or that the real one lacks, and can choose the wrong order."], "caution": "Some of these results are doubtful; see the notes after them.", "structure": {"cell": {"a": 2.756, "c": 11.534}, "sites": [["Ni", "1a", 0, 0, 0], ["Pt", "1d", 0.5, 0.5, 0.5], ["Pt", "2g", 0, 0, 0.326], ["Pt", "2h", 0.5, 0.5, 0.149]], "relaxed_in": "r²SCAN", "starting_structure": "a calculated one from the Alexandria database", "slab": {"atoms": 48, "thickness_A": 11.0, "surface_cell": {"a": 2.76, "b": 23.07, "gamma": 90.0}}}, "values": {"surface_energy_J_per_m2": 2.0, "work_function_eV": 5.22, "tensile_surface_stress_averaged_over_directions_N_per_m": 2.5, "outer_atoms_move_out_from_slab_middle_A": {"Pt": {"least": -0.36, "greatest": 0.3}}, "moment_within_spheres_of_topmost_atoms_μB": {"Pt": 0.18, "Ni": 1.18}, "their_moment_within_spheres_in_the_crystal_μB": {"Pt": 0.4, "Ni": 1.09}}, "ground_state": {"method": "r²SCAN", "program": "dft", "energy_above_hull_meV_per_atom": 11, "magnetic_order": "ferromagnetic"}, "notes_on_the_results": {"notes": ["Relaxing moves Pt atoms by up to 1.2 Å, so the values are of a face that has rearranged, and may no longer end as it was cut.", "Another cut of this face gives 2.13 J/m², as the mean of its two sides.", "Another cut of this face gives 2.03 J/m².", "The remaining notes are on the crystal's structure and ground state.", "Another structure of this formula, one from Alexandria in space group Cmmm, lies 11 meV per atom below the crystal."]}, "run_times": {"this_property": ["The learned potential PET-OMat, first guess at the structure, which DFT may not use (6 atoms): 9 s on 4 vCPUs (AMD EPYC).", "The learned potential PET-OMat, screening and relaxations of candidate slabs, 3 runs (at most 96 atoms): from 35 s (1 face) to 3.9 min (14 faces) on 16 vCPUs (AMD EPYC), summing to 6.5 min.", "r²SCAN relaxation in a fixed cell, 6 runs (spin-polarised, cell with vacuum): from 14 s (6 atoms, 196 k-points, 4 steps) to 6.8 min (48 atoms, 28 k-points, 5 steps) on 16 vCPUs (AMD EPYC), summing to 15 min.", "r²SCAN single point, 8 runs (spin-polarised): from 20 s (6 atoms, 2,400 k-points) to 4.7 min (48 atoms, 60 k-points, cell with vacuum) on 16 vCPUs (AMD EPYC), summing to 15 min.", "r²SCAN single point, 2 runs (6 atoms, 400 k-points, spin-polarised, cell with vacuum): 49 s each on 4 vCPUs (AMD EPYC).", "Together these used 9.8 vCPU-hours.", "These runs were for 6 cuts of its faces together."]}}